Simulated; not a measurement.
{"formula": "NiZn4", "space_group": "I4/m", "property": "relaxed structure and formation energy", "method": {"name": "r²SCAN", "program": "dft", "known_error": "On alloys and other crystals with few anions or none in our tests, it missed measured formation enthalpies by 0.05 eV per atom and volumes by 1.5% on average. Its competing phases and elements may have used any of our builds. Put on one zero, their energies agreed within 0.13 meV per atom in nine of ten, but about one magnetic run in fifty ended in another state."}, "notes": ["The hull is built from a list of measured and predicted phases of these elements, in the same method. Most of those were relaxed by a learned potential and then loosely by DFT, which in a few left the potential's cell as it was.", "In our tests the cohesive energies of 22 transition metals missed by 0.4 eV per atom on average, and a compound carries its elements' errors in proportion.", "The states at the Fermi level are averaged over about 0.1 eV.", "The formation energy is relative to ferromagnetic fcc Ni and hcp Zn."], "structure": {"cell": {"a": 5.941, "c": 3.637}, "sites": [["Ni", "2a", 0, 0, 0], ["Zn", "8h", 0.2078, 0.3981, 0]], "relaxed_in": "r²SCAN", "before_relaxation": {"source": "a calculated one from the Alexandria database", "space_group": "C2/m", "cell": {"a": 8.976, "b": 2.753, "c": 6.568, "beta": 122.4}, "sites": [["Ni", "2a", 0, 0, 0], ["Zn", "4i", 0.2152, 0, 0.8074], ["Zn", "4i", 0.4141, 0, 0.6258]]}}, "values": {"formation_energy_eV_per_atom": -0.138, "energy_above_hull_meV_per_atom": 49, "cohesive_energy_eV_per_atom": 2.25, "band_gap_eV": 0.0, "states_at_fermi_level_per_eV_per_atom": 0.23, "unenhanced_sommerfeld_coefficient_mJ_per_K2_per_mol_of_atoms": 0.54, "density_g_per_cm3": 8.28, "volume_Å3_per_atom": 12.84, "magnetic_order": "none", "dimensions_of_bonding": 3, "is_polar": false, "nearest_neighbours_Å": {"Zn–Zn": 2.58, "Ni–Zn": 2.59}, "neighbours": {"Ni": "12 Zn (8 at 2.59 and 4 at 2.67 Å) [cuboctahedron]", "Zn": "9 Zn at 2.58 to 2.75 Å and 3 Ni (2 at 2.59 and 1 at 2.67 Å) [cuboctahedron]"}, "shortest_distances_of_other_pairs_Å": {"Ni–Ni": 3.64}, "lowest_mixture_of_other_formulas": [{"formula": "Ni16Zn53", "space_group": "Cmce", "share_of_atoms": 0.591, "formation_energy_eV_per_atom": -0.201, "structure_is_from": "the Materials Project"}, {"formula": "Ni2Zn11", "space_group": "I-43m", "share_of_atoms": 0.409, "formation_energy_eV_per_atom": -0.168, "structure_is_from": "the Materials Project"}], "energy_above_that_mixture_meV_per_atom": 49}, "notes_on_the_results": {"notes": ["DFT reaches this structure both by itself and after a learned potential has taken the relaxation's first steps. No distortion of lower symmetry was looked for, except any that an order of spins or orbitals brings, so the crystal may be unstable against one.", "The crystal's relaxation began in space group C2/m with 5 atoms in the primitive cell, and ended within 0.03 Å of the higher symmetry of space group I4/m.", "Learned potentials relaxed some other structures of this formula and put them higher, and DFT didn't calculate them. The nearest is in space group Im-3m, and is estimated to lie about 95 meV per atom higher.", "The relaxed crystal is itself among the listed phases, one from Alexandria.", "No lower state came from starting with parallel spins."]}, "run_times": {"relaxation_and_ground_state": ["The learned potential PET-OMat, first guess at the structure, which DFT may not use (5 atoms): 11 s on 4 vCPUs (AMD EPYC).", "r²SCAN single point, 8 runs (5 atoms): from 8 s (500 k-points, light settings) to 24 s (576 k-points, spin-polarised, light settings) on 4 vCPUs (Intel Xeon), summing to 2.0 min.", "r²SCAN relaxation, 4 runs (5 atoms): from 8 s (576 k-points, 8 steps) to 31 s (1,536 k-points, 18 steps) on 16 vCPUs (Intel Xeon), summing to 74 s.", "r²SCAN relaxation, 3 runs (5 atoms): from 12 s (200 k-points, 6 steps) to 27 s (240 k-points, 9 steps) on 4 vCPUs (Intel Xeon), summing to 52 s.", "r²SCAN single point with band energies (5 atoms, 768 k-points, bands at 414 k-points): 22 s on 4 vCPUs (Intel Xeon).", "Together these used 33 vCPU-minutes."]}}